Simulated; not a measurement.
{"formula": "Rb4LaNd3Se8", "space_group": "R-3m", "property": "band gap", "method": {"name": "HSE06, without phonons or spin–orbit coupling", "program": "our DFT code", "known_error": "In our tests on six semiconductors with 4f electrons in the core, HSE06's gap was narrower than the measured one, mostly an edge of absorption, by 0.35 eV on average and by up to 0.6."}, "notes": ["Whether the gap is direct is left open, since the calculated cell is nearly 4 copies of a smaller one, whose bands it folds together.", "Real 4f levels can lie within the gap, and absorb light below it.", "The remaining notes are on the crystal's structure and ground state.", "Nd is calculated as trivalent, with its 4f electrons held in the core, so their moment and levels are left out. Its PAW file is pslibrary's, regenerated with an added f projector that was set by agreement with VASP."], "structure": {"cell": {"a": 8.722, "c": 23.721}, "sites": [["Rb", "3a", 0, 0, 0], ["Rb", "9e", 0.5, 0, 0], ["La", "3b", 0, 0, 0.5], ["Nd", "9d", 0.5, 0, 0.5], ["Se", "6c", 0, 0, 0.2344], ["Se", "18h", 0.1648, 0.8352, 0.0986]], "relaxed_in": "r²SCAN+rVV10", "starting_structure": "a calculated one from the Alexandria database"}, "values": {"band_gap_eV": 2.73, "gap_type": null, "least_direct_gap_eV": null}, "ground_state": {"method": "r²SCAN+rVV10", "program": "our DFT code", "energy_above_hull_meV_per_atom": 1, "band_gap_eV": 2.26, "magnetic_order_without_4f_moments": "none"}, "run_times": {"this_property": ["Our DFT code, HSE06 single point with band energies (16 atoms, 25 k-points, bands at 3 k-points): 4.1 min on 16 vCPUs (Intel Xeon)."]}}